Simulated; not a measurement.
{"series": "Exchange of hydroxide, oxide or water for L, with a charge of −1, and a proton, to give Ti(IV) with 1 × L, at a net charge of +2", "what_changes": "the ligand L", "about": "These values are gathered from the members' own records, and the series may have further members that aren't given here. A pair of members is compared in the methods that have both. The methods disagree on it if two put it in opposite orders, each by more than any stated margin, and it's otherwise too close to tell if one is within that margin. Signs are counted likewise. A percentage is null where the mean size is within the margin. Agreement between methods doesn't show that they're right.", "quantities": [{"quantity": "log₁₀ K of exchange, with 12 outer waters", "methods_and_checks": ["Single points in def2-TZVPD and SMD water, with any CCSD(T) in a local approximation (DLPNO) and near its basis limit, on B3LYP-D4's structures and vibrations of the lowest forms that a learned potential proposed, at 25 °C. Any CCSD(T) has ωB97M-V's outer waters. All methods share their arrangements, which scatter by about 6 kJ/mol a solute, so small differences between members may be chance. We found too few measured constants of this sort to check it. As a rough guide, this is the check of our binding constants. Against 553 binding constants that were measured, or follow from measured constants, ωB97M-V's values with 12 outer waters were 2.5 powers of ten off on average (50% of their mean size), with a mean error of +1.8.", "The local approximation can err more for a metal's oxo ions than for other species. On seven such reactions it was within 0.04 eV of canonical CCSD(T) for four, and off by 1.0, 2.2 and 2.3 powers of ten for the rest, the last being for HMnO₄'s pKa with no outer waters, which it puts at −2.0 against the canonical −4.3 (about 50% off)."], "members": [{"member": "chloride, as Cl⁻", "note": "[TiO(H₂O)₅]²⁺ + Cl⁻ + H⁺ ⇌ [TiCl(OH)(H₂O)₄]²⁺ + H₂O.", "ωB97M-V": -2.3, "PBE0-D3(BJ)": -2.9, "r²SCAN-D4": -1.2}, {"member": "nitrate, as NO₃⁻", "note": "[TiO(H₂O)₅]²⁺ + NO₃⁻ + H⁺ ⇌ [Ti(NO₃)(OH)(H₂O)₄]²⁺ + H₂O.", "ωB97M-V": -5.8, "PBE0-D3(BJ)": -6.3, "r²SCAN-D4": -3.2}, {"member": "sulfate, as HSO₄⁻", "note": "[TiO(H₂O)₅]²⁺ + HSO₄⁻ + H⁺ ⇌ [Ti(SO₄)(H₂O)₅]²⁺ + H₂O. Its record lists a doubt.", "ωB97M-V": -5.5, "PBE0-D3(BJ)": -5.7, "r²SCAN-D4": -2.9}]}, {"quantity": "log₁₀ K of exchange, with no outer waters", "methods_and_checks": ["Single points in def2-TZVPD and SMD water, with any CCSD(T) in a local approximation (DLPNO) and near its basis limit, on B3LYP-D4's structures and vibrations of the lowest forms that a learned potential proposed, at 25 °C. Each species' form was chosen by ωB97M-V, allowing for outer waters, and so needn't be its lowest without them, or in another method. We found too few measured constants of this sort to check it. As a rough guide, this is the check of our binding constants. Against 553 binding constants that were measured, or follow from measured constants, ωB97M-V's values with no outer waters were 9.3 powers of ten off on average (185% of their mean size), with a mean error of +9.3.", "The local approximation can err more for a metal's oxo ions than for other species. On seven such reactions it was within 0.04 eV of canonical CCSD(T) for four, and off by 1.0, 2.2 and 2.3 powers of ten for the rest, the last being for HMnO₄'s pKa with no outer waters, which it puts at −2.0 against the canonical −4.3 (about 50% off)."], "members": [{"member": "chloride, as Cl⁻", "note": "[TiO(H₂O)₅]²⁺ + Cl⁻ + H⁺ ⇌ [TiCl(OH)(H₂O)₄]²⁺ + H₂O.", "ωB97M-V": -3.7, "PBE0-D3(BJ)": 0.8, "r²SCAN-D4": 1.0, "LC-ωPBE-D3(BJ)": -1.3}, {"member": "nitrate, as NO₃⁻", "note": "[TiO(H₂O)₅]²⁺ + NO₃⁻ + H⁺ ⇌ [Ti(NO₃)(OH)(H₂O)₄]²⁺ + H₂O.", "ωB97M-V": -8.9, "PBE0-D3(BJ)": -6.0, "r²SCAN-D4": -3.4, "LC-ωPBE-D3(BJ)": -8.0}, {"member": "sulfate, as HSO₄⁻", "note": "[TiO(H₂O)₅]²⁺ + HSO₄⁻ + H⁺ ⇌ [Ti(SO₄)(H₂O)₅]²⁺ + H₂O. Its record lists a doubt.", "ωB97M-V": -15.2, "PBE0-D3(BJ)": -11.4, "r²SCAN-D4": -9.7, "LC-ωPBE-D3(BJ)": -13.9}]}, {"quantity": "the product's shortest bond from the centre to that ligand, in Å", "methods_and_checks": ["B3LYP-D4 in C-PCM water, with no outer waters. Each species' form was chosen by ωB97M-V, allowing for outer waters, and so needn't be its lowest without them, or in another method."], "members": [{"member": "chloride, as Cl⁻", "note": "In [TiCl(OH)(H₂O)₄]²⁺.", "B3LYP-D4": 2.256}, {"member": "nitrate, as NO₃⁻", "note": "In [Ti(NO₃)(OH)(H₂O)₄]²⁺.", "B3LYP-D4": 2.128}, {"member": "sulfate, as HSO₄⁻", "note": "In [Ti(SO₄)(H₂O)₅]²⁺.", "B3LYP-D4": 1.967}]}]}